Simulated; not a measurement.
{"formula": "MnP2O7", "space_group": "P2_1/c", "property": "relaxed structure and formation energy", "method": {"name": "r²SCAN+U (U = 1.7 eV on Mn)", "program": "dft", "known_error": "On oxides and halides with a U in our tests, it missed measured formation enthalpies by 0.03 eV per atom and volumes by 1% on average. Its competing phases and elements may have used any of our builds. Put on one zero, their energies agreed within 0.13 meV per atom in nine of ten, but about one magnetic run in fifty ended in another state."}, "notes": ["A learned potential took the relaxation's first steps, and DFT finished it. No distortion of lower symmetry was looked for, except any that an order of spins or orbitals brings, so the crystal may be unstable against one.", "The hull is built from a list of measured and predicted phases of these elements, in the same method. Most of those were relaxed by a learned potential and then loosely by DFT, which in a few left the potential's cell as it was.", "The energies of the metals with a U, and of O₂, F₂ and Cl₂, each have a shift that is fitted to measured formation enthalpies.", "A label such as Mn1 counts that element's sites, in the structure's order.", "The formation energy is relative to Mn's fitted energy, black P (measured enthalpies usually start from red P or else from white P, which lies higher) and O₂'s fitted energy.", "The relaxed crystal is itself among the listed phases, one from the Materials Project.", "In our tests on oxides, the gap in r²SCAN with a U missed measured ones by 0.5 eV on average, and was about as often too wide as too narrow.", "r²SCAN+U can choose the wrong magnetic order, or give one to a crystal that really has none."], "caution": "Some of these results are doubtful; see the notes after them.", "values": {"formation_energy_eV_per_atom": -2.249, "energy_above_hull_meV_per_atom": 0, "band_gap_eV": 1.79, "gap_is_direct": false, "least_direct_gap_eV": 1.85, "density_g_per_cm3": 3.29, "volume_Å3_per_atom": 11.55, "magnetic_order": "ferrimagnetic", "kind_of_order_is_decided_in_this_method": true, "net_moment_μB_per_formula_unit": 0.0, "dimensions_of_bonding": 3, "is_polar": false, "nearest_neighbours_Å": {"P–O": 1.51, "Mn–O": 1.87}, "neighbours": {"Mn1 and Mn2": "6 O at 1.87 to 1.90 Å [MnO₆ octahedron]", "P1 and P2": "4 O at 1.51 to 1.60 Å", "O1, O2, O4, O5, O6 and O7": "1 P at 1.51 to 1.52 Å and 1 Mn at 1.87 to 1.90 Å (P–O–Mn 131 to 140°)", "O3": "2 P at 1.60 Å (128° apart)"}, "lowest_mixture_of_other_formulas": [{"formula": "MnP3O9", "space_group": "Pccn", "share_of_atoms": 0.65, "formation_energy_eV_per_atom": -2.347, "structure_is_from": "the Materials Project"}, {"formula": "MnPO4", "space_group": "P2_1/c", "share_of_atoms": 0.3, "formation_energy_eV_per_atom": -2.34, "structure_is_by_analogy": true}, {"formula": "O2", "share_of_atoms": 0.05}], "energy_above_that_mixture_meV_per_atom": -21}, "structure": {"cell": {"a": 7.035, "b": 7.678, "c": 9.307, "beta": 113.28}, "sites": [["Mn", "2a", 0, 0, 0], ["Mn", "2d", 0.5, 0, 0.5], ["P", "4e", 0.0674, 0.1751, 0.3188], ["P", "4e", 0.3454, 0.746, 0.2074], ["O", "4e", 0.0619, 0.1782, 0.1536], ["O", "4e", 0.11, 0.1408, 0.8852], ["O", "4e", 0.1559, 0.6215, 0.1898], ["O", "4e", 0.21, 0.0362, 0.4233], ["O", "4e", 0.2629, 0.599, 0.5992], ["O", "4e", 0.4546, 0.7046, 0.8787], ["O", "4e", 0.4935, 0.6355, 0.1647]], "relaxed_in": "r²SCAN+U (U = 1.7 eV on Mn)", "before_relaxation": {"source": "a calculated one from the Materials Project", "space_group": "P2_1/c", "cell": {"a": 7.015, "b": 7.668, "c": 9.277, "beta": 113.19}, "sites": [["Mn", "2a", 0, 0, 0], ["Mn", "2d", 0.5, 0, 0.5], ["P", "4e", 0.0682, 0.1757, 0.3187], ["P", "4e", 0.3455, 0.7457, 0.2076], ["O", "4e", 0.0638, 0.1781, 0.1538], ["O", "4e", 0.1101, 0.1402, 0.8851], ["O", "4e", 0.1554, 0.6226, 0.1906], ["O", "4e", 0.2104, 0.0372, 0.4237], ["O", "4e", 0.2624, 0.6, 0.5987], ["O", "4e", 0.4541, 0.7042, 0.8788], ["O", "4e", 0.4927, 0.6344, 0.1649]]}}, "notes_on_the_results": {"notes": ["Through its 6 O, each Mn shares corners with 6 P. Through its 4 O, each P shares corners with 3 Mn and 1 P (P–O–P 128°).", "Another structure of this formula, one from the Materials Project in space group P-1, is level with the crystal, and its volume is about 2% larger.", "Another structure of this formula, one from the Materials Project in space group P2_1, lies 10 meV per atom above the crystal.", "Its opposed Mn moments are equal, as in an antiferromagnet, and it counts as ferrimagnetic only because no symmetry relates their sites.", "In rougher runs, whose k-points may differ, another magnetic order lies only 0.8 meV per Mn above the one that is given, and has a gap in r²SCAN+U that is about 0.4 eV wider.", "Occupations of the d shells' natural orbitals, out of 1 for each spin, with U = 1.7 eV on Mn: Mn1, majority 0.99 × 3, 0.46, 0.44 and minority 0.31, 0.30, 0.14, 0.13, 0.11; Mn2, majority 0.99 × 3, 0.45, 0.44 and minority 0.31, 0.30, 0.14, 0.13, 0.11.", "The band gap runs from the top of the valence bands at the zone-boundary point k = (0.5, 0, 0) in the spin of the negative moments to the bottom of the conduction bands at Γ in the other. The least direct gap within one spin lies at the zone-boundary point k = (0.5, 0, 0). Here k is in the reciprocal axes of the conventional cell."]}, "run_times": {"relaxation_and_ground_state": ["The learned potential PET-OMat, first guess at the structure, which DFT may not use (40 atoms): 17 s on 4 vCPUs (AMD EPYC).", "r²SCAN+U single point, 28 runs (spin-polarised): from 9 s (40 atoms, 16 k-points, light settings) to 73 s (80 atoms, 48 k-points) on 16 vCPUs (AMD EPYC), summing to 9.0 min.", "r²SCAN+U single point (40 atoms, 16 k-points, light settings): 17 s on 4 vCPUs (AMD EPYC).", "r²SCAN+U relaxation (40 atoms, 24 k-points, spin-polarised, 6 steps): 25 s on 16 vCPUs (AMD EPYC).", "r²SCAN+U single point with band energies, 4 runs (40 atoms, 96 k-points, spin-polarised): from 26 s (bands at 15 k-points) to 73 s (bands at 73 k-points) on 16 vCPUs (AMD EPYC), summing to 3.2 min.", "Together these used 3.4 vCPU-hours."]}}